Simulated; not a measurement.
{"formula": "Rh2Ir3", "space_group": "I4/mmm", "property": "optical response and colour of a metal", "method": {"name": "r²SCAN", "program": "dft", "known_error": "In our tests on 21 metals, its reflectance near 633 nm missed the measured one by 4 percentage points in the median, but by 19 to 28 in copper, TiN and AuAl₂, and in an earlier test by 38 in VN."}, "notes": ["The spectrum is that of independent particles, without local fields or spin–orbit coupling. The free electrons' damping isn't calculated, but taken as 0.1 eV. The transitions between bands are smeared by 0.1 eV, and their lifetimes, which would smooth peaks and dips, are left out.", "A reflectance is a flat surface's at normal incidence, and the colour is that of its mirror reflection in daylight. They and ε are means over polarisations. The film is free-standing and has that mean ε, and the sunlight is AM1.5G. The sphere is far smaller than the wavelength, and a value for a range is a mean over photon energy.", "The lowest plasmon is taken as the first energy at which ε₁ rises through zero with an ε₂ under 2, or under 5 if that zero is sharp."], "structure": {"cell": {"a": 2.704, "c": 19.151}, "sites": [["Rh", "4e", 0, 0, 0.4005], ["Ir", "2a", 0, 0, 0], ["Ir", "4e", 0, 0, 0.2007]], "relaxed_in": "r²SCAN", "starting_structure": "a calculated one from the Alexandria database"}, "values": {"unscreened_plasma_energy_of_free_electrons_eV": 9.4, "least_unscreened_plasma_energy_over_polarisations_eV": 8.82, "polarisation_of_plasmon_and_onset": "none, as they are those of the mean ε", "lowest_plasmon_eV": null, "interband_onset_eV": null, "reflectance_percent": {"450 nm": 77, "550 nm": 78, "633 nm": 77, "650 nm": 77}, "permittivity_at_633_nm": {"ε1": -29, "ε2": 40}, "interband_ε2": {"0.5 eV": 124, "0.75 eV": 72, "1 eV": 53, "1.25 eV": 45, "1.5 eV": 40, "2 eV": 38, "3 eV": 16, "5 eV": 4.1}, "plasmonic_quality_−ε1/ε2_at_633_nm": 0.72, "colour_CIELAB": {"L*": 91, "a*": -1, "b*": 1, "C*": 1}, "sunlight_absorbed_by_an_opaque_piece_percent": 19, "daylight_through_a_10_nm_film_percent": 8, "width_of_hyperbolic_range_eV": 0.0, "absorption_of_a_small_sphere_in_water_um2_per_um3": {"400 to 700 nm": 6.4, "700 to 1350 nm": 1.7}, "mean_interband_ε2_from_800_to_2500_nm": 61}, "ground_state": {"method": "r²SCAN", "program": "dft", "energy_above_hull_meV_per_atom": 11, "magnetic_order": "none"}, "notes_on_the_results": {"notes": ["The free electrons' plasma energy is 9.40 eV (9.7 across c and 8.8 along c). The mean ε₁ first rises through zero at 8.86 eV, but with an ε₂ of 2.6 that is too damped to count as a plasmon. With such a loss a zero counts only if its width is under a fifth of its energy, and this one's width is 3.46 eV. The mean ε has no plasmon up to 24 eV.", "The mean ε₂ of the transitions between bands is already over 1 at 0.3 eV, the lowest energy that is looked at, so no onset is given.", "The absorption of a small sphere of it in water has no strong, clear peak between 0.5 and 5 eV, but rises to 53 μm² per μm³ by 5 eV. The sphere's plasmon needs ε₁ near −3.5 and a small ε₂."]}, "run_times": {"this_property": ["r²SCAN single point with independent-particle optics (5 atoms, 1,024 k-points, 512-point k-mesh for the optics, 94 bands, k·p interpolation between the k-points): 1.9 min on 4 vCPUs (AMD EPYC)."]}}